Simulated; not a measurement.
{"formula": "Ba8PdPt4", "space_group": "Cm", "property": "relaxed structure and formation energy", "method": {"name": "r²SCAN", "program": "our DFT code", "known_error": "On alloys and other crystals with few anions or none in our tests, it missed measured formation enthalpies by 0.05 eV per atom and volumes by 1.5% on average. Its competing phases and elements may have used any of our builds. Put on one zero, their energies agreed within 0.13 meV per atom in nine of ten, but about one magnetic run in fifty ended in another state."}, "notes": ["A learned potential took the relaxation's first steps, and DFT finished it. No distortion of lower symmetry was looked for, except any that an order of spins or orbitals brings, so the crystal may be unstable against one.", "The values with spin–orbit coupling rest on a further run, with no atom moved. All the others leave it out. In our tests on six compounds, our DFT code and VASP differed by 0.01 eV per atom on average in the coupling's effect on the formation energy.", "The hull is built from a list of measured and predicted phases of these elements, in the same method. Most of those were relaxed by a learned potential and then loosely by DFT, which in a few left the potential's cell as it was.", "In our tests the cohesive energies of 22 transition metals missed by 0.4 eV per atom on average, and a compound carries its elements' errors in proportion.", "The states at the Fermi level are averaged over about 0.1 eV.", "A label such as Ba1 counts that element's sites, in the structure's order.", "The formation energy is relative to bcc Ba, fcc Pd (ferromagnetic in r²SCAN, unlike the real metal; the moments lower that metal by about 10 meV per Pd atom) and fcc Pt.", "Our list of phases has no other structure of this formula, so none was compared."], "values": {"formation_energy_eV_per_atom": -0.695, "energy_above_hull_meV_per_atom": 33, "cohesive_energy_eV_per_atom": 4.01, "band_gap_eV": 0.0, "states_at_fermi_level_per_eV_per_atom": 0.52, "unenhanced_sommerfeld_coefficient_mJ_per_K2_per_mol_of_atoms": 1.22, "density_g_per_cm3": 6.62, "volume_Å3_per_atom": 38.33, "magnetic_order": "none", "formation_energy_with_spin_orbit_eV_per_atom": -0.652, "band_gap_with_spin_orbit_eV": 0.0, "states_at_fermi_level_with_spin_orbit_per_eV_per_atom": 0.53, "dimensions_of_bonding": 3, "is_polar": true, "nearest_neighbours_Å": {"Ba–Pt": 3.06, "Ba–Pd": 3.15}, "neighbours": {"Ba1": "4 Pt (2 at 3.06, 1 at 3.22 and 1 at 3.38 Å) and 3 Ba (1 at 3.66 and 2 at 3.87 Å)", "Ba2": "2 Pd at 3.17 Å and 3 Pt at 3.28 Å", "Ba3": "4 Pt (1 at 3.16, 2 at 3.31 and 1 at 3.47 Å), 2 Pd at 3.31 Å and 2 Ba at 3.85 Å", "Ba4": "3 Pt (2 at 3.16 and 1 at 3.23 Å)", "Ba5": "3 Pt (2 at 3.26 and 1 at 3.52 Å), 1 Pd at 3.61 Å and 2 Ba at 4.04 Å", "Ba6": "4 Pt (1 at 3.16, 2 at 3.18 and 1 at 3.84 Å) and 2 Ba at 3.87 Å", "Ba7": "3 Pt (1 at 3.18 and 2 at 3.20 Å) and 1 Pd at 3.45 Å", "Ba8": "4 Pt (2 at 3.13, 1 at 3.19 and 1 at 3.35 Å), 1 Pd at 3.15 Å and 6 Ba at 3.66 to 4.04 Å", "Pd": "7 Ba at 3.15 to 3.61 Å and 2 Pt at 3.21 Å", "Pt1 and Pt4": "7 Ba at 3.16 to 3.38 Å", "Pt2": "7 Ba at 3.13 to 3.52 Å and 2 Pd at 3.21 Å", "Pt3": "7 Ba (6 at 3.06 to 3.28 and 1 at 3.84 Å)"}, "lowest_mixture_of_other_formulas": [{"formula": "Ba2Pt", "space_group": "R-3m", "share_of_atoms": 0.692, "formation_energy_eV_per_atom": -0.723, "structure_is_from": "Alexandria"}, {"formula": "BaPd", "space_group": "P6_3/mmc", "share_of_atoms": 0.154, "formation_energy_eV_per_atom": -0.589, "structure_is_from": "the Materials Project"}, {"formula": "BaPt", "space_group": "P6_3/mmc", "share_of_atoms": 0.154, "formation_energy_eV_per_atom": -0.893, "structure_is_from": "the Materials Project"}], "energy_above_that_mixture_meV_per_atom": 33}, "structure": {"cell": {"a": 18.303, "b": 4.811, "c": 12.634, "beta": 116.39}, "sites": [["Ba", "2a", 0, 0, 0], ["Ba", "2a", 0.0771, 0, 0.3541], ["Ba", "2a", 0.2033, 0, 0.7255], ["Ba", "2a", 0.3647, 0, 0.0942], ["Ba", "2a", 0.4827, 0, 0.5734], ["Ba", "2a", 0.6416, 0, 0.9376], ["Ba", "2a", 0.7489, 0, 0.3332], ["Ba", "2a", 0.854, 0, 0.6864], ["Pd", "2a", 0.664, 0, 0.528], ["Pt", "2a", 0.0457, 0, 0.7682], ["Pt", "2a", 0.2757, 0, 0.5143], ["Pt", "2a", 0.5575, 0, 0.1672], ["Pt", "2a", 0.8059, 0, 0.9128]], "relaxed_in": "r²SCAN", "before_relaxation": {"source": "a calculated one from the Alexandria database", "space_group": "Cm", "cell": {"a": 18.462, "b": 4.861, "c": 12.729, "beta": 116.22}, "sites": [["Ba", "2a", 0, 0, 0], ["Ba", "2a", 0.0752, 0, 0.3532], ["Ba", "2a", 0.2033, 0, 0.7249], ["Ba", "2a", 0.3642, 0, 0.0957], ["Ba", "2a", 0.4829, 0, 0.5722], ["Ba", "2a", 0.6421, 0, 0.9374], ["Ba", "2a", 0.7491, 0, 0.3314], ["Ba", "2a", 0.8543, 0, 0.6853], ["Pd", "2a", 0.6641, 0, 0.526], ["Pt", "2a", 0.0454, 0, 0.7672], ["Pt", "2a", 0.2746, 0, 0.5122], ["Pt", "2a", 0.5572, 0, 0.1689], ["Pt", "2a", 0.8064, 0, 0.9124]]}}, "notes_on_the_results": {"notes": ["No lower state came from starting with parallel spins."]}, "run_times": {"relaxation_and_ground_state": ["The learned potential PET-MAD, first guess at the structure, which DFT may not use (13 atoms): 18 s on 4 vCPUs (Intel Xeon).", "Our DFT code, r²SCAN single point, 2 runs (13 atoms): 37 s (81 k-points, light settings) and 2.7 min (24 k-points, spin-polarised) on 4 vCPUs (AMD EPYC).", "Our DFT code, r²SCAN single point, 2 runs (13 atoms, 81 k-points, spin-polarised, light settings): 22 to 29 s each on 16 vCPUs (AMD EPYC).", "Our DFT code, r²SCAN relaxation, 2 runs (13 atoms): 29 s (200 k-points, 2 steps) and 38 s (96 k-points, 6 steps) on 16 vCPUs (AMD EPYC).", "Our DFT code, r²SCAN single point with band energies (13 atoms, 108 k-points, bands at 140 k-points): 39 s on 16 vCPUs (AMD EPYC).", "Our DFT code, r²SCAN single point with density of states (13 atoms, 54 k-points, 432-point k-mesh for the density of states): 37 s on 16 vCPUs (AMD EPYC).", "Our DFT code, r²SCAN+SOC single point with density of states (13 atoms, 54 k-points, 432-point k-mesh for the density of states): 2.0 min on 16 vCPUs (AMD EPYC).", "Together these used 98 vCPU-minutes."]}}